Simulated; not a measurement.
{"formula": "Hg3MnBr8", "space_group": "R-3m", "property": "relaxed structure and formation energy", "method": {"name": "r²SCAN+U+rVV10 (U = 1.7 eV on Mn)", "program": "dft", "known_error": "On oxides and halides with a U in our tests, it missed measured formation enthalpies by 0.03 eV per atom and volumes by 2% on average. Its competing phases and elements may have used any of our builds. Put on one zero, their energies agreed within 0.13 meV per atom in nine of ten, but about one magnetic run in fifty ended in another state."}, "notes": ["A learned potential took the relaxation's first steps, and DFT finished it. No distortion of lower symmetry was looked for, except any that an order of spins or orbitals brings, so the crystal may be unstable against one.", "The values with spin–orbit coupling rest on a further run, with no atom moved and the spins started along c. All the others leave it out.", "The hull is built from a list of measured and predicted phases of these elements, in the same method. Most of those were relaxed by a learned potential and then loosely by DFT, which in a few left the potential's cell as it was.", "The energies of the metals with a U, and of O₂, F₂ and Cl₂, each have a shift that is fitted to measured formation enthalpies.", "A label such as Br1 counts that element's sites, in the structure's order.", "The formation energy is relative to solid Hg, Mn's fitted energy and solid Br₂.", "Our list of phases has no other structure of this formula, so none was compared.", "Its gap is called direct or indirect in the zone of the magnetic cell, which is twice as large as the crystal's primitive cell and folds its bands.", "In our tests on five chlorides and bromides, the gap in r²SCAN with a U was up to 1.5 eV too narrow.", "r²SCAN+U+rVV10 can choose the wrong magnetic order, or give one to a crystal that really has none."], "values": {"formation_energy_eV_per_atom": -0.701, "energy_above_hull_meV_per_atom": 20, "band_gap_eV": 1.88, "gap_is_direct": true, "least_direct_gap_eV": 1.88, "density_g_per_cm3": 6.2, "volume_Å3_per_atom": 28.92, "magnetic_order": "antiferromagnetic", "kind_of_order_is_decided_in_this_method": true, "net_moment_μB_per_formula_unit": 0.0, "formation_energy_with_spin_orbit_eV_per_atom": -0.693, "band_gap_with_spin_orbit_eV": 1.85, "dimensions_of_bonding": 2, "is_polar": false, "nearest_neighbours_Å": {"Mn–Br": 2.72, "Hg–Br": 2.8}, "neighbours": {"Hg": "6 Br (2 at 2.80 and 4 at 2.83 Å) [HgBr₆ octahedron, angles 86 to 94°]", "Mn": "6 Br at 2.72 Å [MnBr₆ octahedron]", "Br1": "3 Hg at 2.80 Å", "Br2": "1 Mn at 2.72 Å and 2 Hg at 2.83 Å"}, "shortest_distances_of_other_pairs_Å": {"Hg–Hg": 4.0, "Hg–Mn": 4.0}, "lowest_mixture_of_other_formulas": [{"formula": "HgBr2", "space_group": "Cmc2_1", "share_of_atoms": 0.75, "formation_energy_eV_per_atom": -0.542, "structure_is_from": "the Materials Project"}, {"formula": "MnBr2", "space_group": "P-3m1", "share_of_atoms": 0.25, "formation_energy_eV_per_atom": -1.259, "structure_is_from": "the Materials Project"}], "energy_above_that_mixture_meV_per_atom": 20}, "structure": {"cell": {"a": 7.995, "c": 18.806}, "sites": [["Hg", "9d", 0.5, 0, 0.5], ["Mn", "3b", 0, 0, 0.5], ["Br", "6c", 0, 0, 0.2512], ["Br", "18h", 0.1603, 0.8397, 0.5832]], "relaxed_in": "r²SCAN+U+rVV10 (U = 1.7 eV on Mn)", "before_relaxation": {"source": "a calculated one from the Alexandria database", "space_group": "R-3m", "cell": {"a": 8.157, "c": 20.424}, "sites": [["Hg", "9d", 0.5, 0, 0.5], ["Mn", "3b", 0, 0, 0.5], ["Br", "6c", 0, 0, 0.2448], ["Br", "18h", 0.1581, 0.8419, 0.5762]]}}, "notes_on_the_results": {"notes": ["Through its 6 Br, Hg shares edges with 4 Hg and 2 Mn. Through its 6 Br, Mn shares edges with 6 Hg.", "The strongest bonds, judged by their lengths, form layers, and the shortest contact between those is Br–Br at 3.82 Å.", "The spins lie 7.8 Å or more apart and hardly couple, so they would be paramagnetic at all but the lowest temperatures.", "Occupations of the d shells' natural orbitals, out of 1 for each spin, with U = 1.7 eV on Mn: Mn, majority 1.00 × 5 and minority 0.10 × 2, 0.02 × 3."]}, "run_times": {"relaxation_and_ground_state": ["The learned potential PET-OMat, first guess at the structure, which DFT may not use (12 atoms): 9 s on 4 vCPUs (Intel Xeon).", "r²SCAN+U+rVV10 single point, 5 runs (spin-polarised): from 15 s (12 atoms, 3×3×3 k-mesh, light settings) to 30 s (24 atoms, 16 k-points, light settings) on 4 vCPUs (Intel Xeon), summing to 1.8 min.", "r²SCAN+U+rVV10 single point, 5 runs (24 atoms, spin-polarised, light settings): from 13 s to 20 s (both of those: 32 k-points) on 16 vCPUs (Intel Xeon), summing to 82 s.", "r²SCAN+U+rVV10 relaxation, 5 runs (spin-polarised): from 9 s (12 atoms, 3×3×3 k-mesh, 2 steps) to 49 s (24 atoms, 64 k-points, 2 steps) on 16 vCPUs (Intel Xeon), summing to 1.7 min.", "r²SCAN+U+rVV10 single point with band energies, 3 runs (24 atoms, spin-polarised): from 18 s (12 k-points, bands at 12 k-points) to 71 s (64 k-points, bands at 66 k-points) on 16 vCPUs (Intel Xeon), summing to 2.2 min.", "r²SCAN+U+rVV10+SOC single point with band energies (24 atoms, 12 k-points, bands at 12 k-points): 83 s on 16 vCPUs (Intel Xeon).", "Together these used 1.9 vCPU-hours."]}}